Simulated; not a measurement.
{"formula": "Bi4GeSe7", "space_group": "P-3m1", "property": "Seebeck coefficient against doping and temperature", "of": {"carriers": "electrons"}, "method": {"name": "Boltzmann equation at a constant relaxation time, on r²SCAN's bands with spin–orbit coupling and without rVV10", "program": "The DFT code and BoltzTraP2 26.3.1", "known_error": "In our tests on six undoped semimetals at 300 K, it had the wrong sign in four, and missed the measured coefficients by 9 to 177 μV/K. In later tests with the DFT code on ScAs and WSi₂, whose bands overlap by over 1 eV, it had the right signs, and missed their small coefficients by up to 7 μV/K. In our tests on 18 doped crystals with gaps under 1 eV in r²SCAN, it missed 76 measured coefficients by 24 μV/K in the median, and nine in ten by under 100. Our checks add no k-points between the lines that a note describes, so a value can occasionally be off by several times what they show, above all where many bands cross near an edge, as in a supercell."}, "notes": ["The undoped values hang on the gap, and the coefficient above all on the assumption that electrons and holes have the same relaxation time.", "Each mass is that of one parabolic band with as many electrons and the same conductivity or Seebeck coefficient. Those are of the electrons alone, and count the undoped crystal's own among them.", "While one sign of carrier conducts, the coefficient depends on how the relaxation time changes with energy, and not on its length. The second set of values has scattering in proportion to the density of states, which in doped crystals missed measurements by more, nearly always falling short, and sometimes had the wrong sign.", "Doping only moves the Fermi level in the static crystal's bands, which is crude at 10²¹ per cm³. Phonon drag and polarons are left out, and whether the crystal can be so doped or so heated isn't calculated.", "The remaining notes are on the crystal's structure and ground state.", "The ground state's two gaps alone don't show whether spin–orbit coupling has inverted the bands.", "Without spin–orbit coupling, the gap in r²SCAN+rVV10 of a compound of Pb, Bi or Po can be far wider than the real one, as it is in PbTe and Bi₂Te₃.", "With spin–orbit coupling a gap in r²SCAN+rVV10 is usually too narrow, unless the bands are inverted, so it needn't be nearer the real one than the gap without."], "caution": "Some of these results are doubtful; see the notes after them.", "structure": {"cell": {"a": 4.114, "c": 22.826}, "sites": [["Bi", "2d", "1/3", "2/3", 0.1542], ["Bi", "2d", "1/3", "2/3", 0.4147], ["Ge", "1a", 0, 0, 0], ["Se", "1b", 0, 0, 0.5], ["Se", "2c", 0, 0, 0.2228], ["Se", "2d", "1/3", "2/3", 0.654], ["Se", "2d", "1/3", "2/3", 0.9321]], "relaxed_in": "r²SCAN+rVV10", "starting_structure": "a calculated one from the Alexandria database"}, "values": {"net_doping_per_cm3": [1e+18, 1e+19, 1e+20, 1e+21], "seebeck_coefficient_microvolt_per_K": {"300 K": [-245, -115, -42, null], "600 K": [-75, -164, -85, null], "900 K": [-49, -90, -123, null]}, "seebeck_coefficient_with_scattering_by_density_of_states_microvolt_per_K": {"300 K": [-168, -45, 14, null], "600 K": [-120, -97, -5, null], "900 K": [-95, -89, -30, null]}, "seebeck_coefficient_by_axis_microvolt_per_K": {"a": {"300 K": [-250, -120, -42, null], "600 K": [-96, -171, -85, null], "900 K": [-72, -108, -122, null]}, "c": {"300 K": [-192, -27, -29, null], "600 K": [206, 13, -91, null], "900 K": [278, 231, -140, null]}}, "conductivity_over_relaxation_time_1e18_per_ohm_m_s": {"300 K": [0.17, 1.2, 6.9, null], "600 K": [0.6, 1.1, 6.3, null], "900 K": [1.8, 2.0, 5.9, null]}, "conductivity_over_relaxation_time_by_axis_1e18_per_ohm_m_s": {"a": {"300 K": [0.23, 1.8, 10, null], "600 K": [0.84, 1.6, 9.4, null], "900 K": [2.6, 2.9, 8.7, null]}, "c": {"300 K": [0.042, 0.19, 0.3, null], "600 K": [0.13, 0.14, 0.28, null], "900 K": [0.37, 0.32, 0.36, null]}}, "undoped_seebeck_coefficient_microvolt_per_K": {"300 K": -74, "600 K": -45, "900 K": -43}, "undoped_seebeck_coefficient_with_scattering_by_density_of_states_microvolt_per_K": {"300 K": -135, "600 K": -117, "900 K": -95}, "undoped_seebeck_coefficient_by_axis_microvolt_per_K": {"a": {"300 K": -81, "600 K": -68, "900 K": -67}, "c": {"300 K": -6, "600 K": 238, "900 K": 282}}, "undoped_conductivity_over_relaxation_time_1e18_per_ohm_m_s": {"300 K": 0.051, "600 K": 0.58, "900 K": 1.8}, "undoped_conductivity_over_relaxation_time_by_axis_1e18_per_ohm_m_s": {"a": {"300 K": 0.069, "600 K": 0.8, "900 K": 2.5}, "c": {"300 K": 0.014, "600 K": 0.13, "900 K": 0.38}}, "undoped_carriers_of_each_sign_per_cm3": {"300 K": 1.9e+17, "600 K": 3.6e+18, "900 K": 1.7e+19}, "fermi_level_above_the_conduction_band_bottom_eV": {"300 K": [-0.01, 0.08, 0.27, null], "600 K": [-0.02, 0.05, 0.24, null], "900 K": [0.02, 0.05, 0.21, null]}, "conductivity_mass_in_electron_masses": {"300 K": [0.17, 0.23, 0.41, null], "600 K": [0.26, 0.28, 0.44, null], "900 K": [0.36, 0.37, 0.49, null]}, "seebeck_mass_in_electron_masses": {"300 K": [0.16, 0.2, 0.3, null], "600 K": [0.22, 0.23, 0.32, null], "900 K": [0.28, 0.29, 0.36, null]}, "highest_power_factor_over_relaxation_time_1e10_W_per_m_K2_s": {"300 K": 1.7, "600 K": 4.8, "900 K": 13}, "doping_at_that_power_factor_per_cm3": {"300 K": 8e+18, "600 K": 5e+20, "900 K": 5e+20}, "seebeck_coefficient_at_that_power_factor_microvolt_per_K": {"300 K": -125, "600 K": -50, "900 K": -82}, "with_a_coefficient_of_at_least_100_microvolt_per_K": {"highest_power_factor_over_relaxation_time_1e10_W_per_m_K2_s": {"600 K": 4.7, "900 K": 10}, "doping_at_that_power_factor_per_cm3": {"600 K": 6e+19, "900 K": 2e+20}, "seebeck_coefficient_at_that_power_factor_microvolt_per_K": {"600 K": -106, "900 K": -101}}, "gap_of_these_bands_eV": 0.12}, "ground_state": {"method": "r²SCAN+rVV10", "program": "dft", "energy_above_hull_meV_per_atom": 16, "magnetic_order": "none"}, "notes_on_the_results": {"notes": ["The undoped crystal's own electrons and holes change the coefficient by 10 μV/K or more up to 10¹⁸ per cm³ at 300 K, up to 10¹⁹ at 600 K and up to 10¹⁹ at 900 K, and the second set's often at heavier doping and lower temperature too. Those values hang on the gap, and on giving electrons and holes the same relaxation time. r²SCAN usually makes a gap too narrow. HSE06 gives these bands a gap of 0.23 eV.", "The bands have a gap of 0.12 eV, against a gap of 0.68 eV without spin–orbit coupling. A narrow gap or an overlap can change much with the method, and these results with it.", "The sums count the calculated bands' states within 1.2 eV of the band edges, with BoltzTraP2's limit on the Fermi function's argument (fd._FD_XMAX) set to 60. For the second set, our script finds the mean squared velocity at each energy in bins of 0.005 meV, on up to eight randomly shifted k-meshes.", "BoltzTraP2 interpolated the bands from 689 k-points that symmetry leaves distinct, and misses further points near the edges by about 1 meV. The crystal's lattice planes lie up to 22.8 Å apart, so each k-point near a band edge was put on a line of 16 across the zone, at right angles to those planes. As a check, the sums were repeated with lines of half as many, and with a Fourier series that is smoother from one line to the next, and on a coarser mesh of the interpolated bands, each time with other random shifts. That changes the given tables of Seebeck coefficients and conductivities by 4% or less, with a coefficient's size taken as at least 86 μV/K and at most 500.", "A null Seebeck coefficient at one doping is where the Fermi level would lie over 0.5 eV beyond the gap, which wasn't calculated.", "The values without an axis are for grains of all orientations side by side. It can conduct under 5% as well along c as it does at best, so the coefficient there is of little use, and a few carriers of the other sign can set it.", "The highest power factor is sought among the dopings of 10¹⁷ to 10²¹ per cm³ that give the coefficient the carriers' own sign, and leave the Fermi level within 0.5 eV of the gap. At 600 and 900 K it is still rising at one of those limits. At 600 and 900 K its coefficient is under 100 μV/K in size, so the carriers' own conduction of heat would leave a poor thermoelectric."]}, "run_times": {"this_property": ["r²SCAN single point, 2 runs (12 atoms): 12 s (144 k-points) and 13 s (36 k-points) on 4 vCPUs (Intel Xeon).", "r²SCAN single point with band energies (12 atoms, 144 k-points, bands at 71 k-points): 10 s on 16 vCPUs (AMD EPYC).", "r²SCAN single point with band energies (12 atoms, 144 k-points, bands at 8 k-points): 10 s on 4 vCPUs (AMD EPYC).", "r²SCAN+SOC single point with band energies, 7 runs (12 atoms, 98 k-points): from 16 s (bands at 3 k-points) to 3.0 min (bands at 202 k-points) on 16 vCPUs, summing to 8.5 min.", "BoltzTraP2, band interpolation and Boltzmann transport, 4 runs (12 atoms, 9 bands): from 34 s (349 irreducible k-points) to 55 s (689 irreducible k-points) on 4 vCPUs (AMD EPYC), summing to 3.2 min.", "Together these used 2.6 vCPU-hours."]}}